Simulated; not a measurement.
{"formula": "Ge2SeS", "space_group": "P2_1/m", "property": "point defect", "of": {"defect": "Mn on Ge's site", "site_is_one_of": [["Ge", "2e", 0.1103, 0.25, 0.3669], ["Ge", "2e", 0.3631, 0.25, 0.8847]]}, "method": {"name": "r²SCAN+rVV10 supercell at one k-point, searched from several starting structures in PBEsol, corrected for its size, and set against HSE06's band edges", "program": "VASP 6.6.1, with our DFT code for the band edges and the permittivity, and pydefect 0.10.1 for the correction", "known_error": "Twenty-nine levels of Ti to Cu, nearly all in tetrahedral semiconductors, were 0.2 eV from measured ones on average, but both in gaps of over 3.5 eV were 0.8 too high; formation energies were 0.5 eV off for Schottky and Frenkel pairs, nearly all in halides, and a like calculation of neutral oxygen vacancies was 0.8 eV off."}, "notes": ["Charges from +5 to −3 were calculated, in a supercell of 48 atoms whose images lie 9.7 Å apart. There, at one mean-value k-point, away from Γ, VASP relaxed 47 defect structures with PBEsol, and then, with r²SCAN+rVV10, the best at each charge that the defect held. A relaxation stops, often at its first step in the second functional, once it is predicted to gain under 4 meV more in the first or 8 meV in the second, and that gain is counted. One that runs out of steps may have up to 50 meV left. The size correction (after Kumagai and Oba) uses a static permittivity of 17 to 22 by axis.", "Only the nearest neighbours are listed, so longer bonds may be left out.", "The remaining notes are on the crystal's structure and ground state.", "The gap in r²SCAN+rVV10 is typically 20 to 30% too narrow, by our tests."], "caution": "Some of these results are doubtful; see the notes after them.", "structure": {"cell": {"a": 4.499, "b": 3.708, "c": 10.725, "beta": 90.54}, "sites": [["Ge", "2e", 0.1103, 0.25, 0.3669], ["Ge", "2e", 0.3631, 0.25, 0.8847], ["Se", "2e", 0.5082, 0.25, 0.6536], ["S", "2e", 0.9856, 0.25, 0.1462]], "relaxed_in": "r²SCAN+rVV10", "starting_structure": "an ordered model of a disordered alloy, made by putting other elements into a structure from the Materials Project or the Crystallography Open Database and relaxing it with the learned potential PET-OMat"}, "values": {"stable_charges": null, "transition_levels": null, "formation_energy_with_fermi_level_at_valence_band_top_eV": null, "formation_energy_with_fermi_level_in_mid_gap_eV": null}, "ground_state": {"method": "r²SCAN+rVV10", "program": "our DFT code", "energy_above_hull_meV_per_atom": 30, "magnetic_order": "none"}, "notes_on_the_results": {"notes": ["The band edges are HSE06's, by our DFT code, 1.5 eV apart. Aligned by the mean electrostatic potential, HSE06's valence-band top lies 0.16 eV below r²SCAN+rVV10's, and its conduction-band bottom 0.19 eV above r²SCAN+rVV10's, whose gap is 1.20 eV with the supercell's settings. Unless it is said below, a deep level stays put while those edges move, so its depth changes by that edge's shift.", "The defect's levels aren't settled, since at a charge of +5, −2 and −3 the whole cell rearranged. Started from the same rearrangement, the perfect supercell gains nothing that matters in PBEsol, so the rearrangement is the defect's own, and reaches too far for this cell.", "The study goes on without counting those runs of the defect, so none of the numbers below is settled. That leaves no calculated state at a charge of +5, though one there may be stable. It may lie far lower, so any formation energy below may be far too high, and any charge beyond those that were calculated is a guess. The states that are counted give no level in the gap.", "At a charge of 0, with five unpaired electrons and 95% of the atoms' spin on one Mn, it has 3 S at 2.47 to 2.62 Å and 1 Se at 2.67 Å, where Ge had 2 S at 2.45 Å and 1 Se at 2.57 Å, and lies 0.7 Å off the site.", "Formation energy, not settled: 0.55 eV with the Fermi level in mid-gap (0.55 eV at the valence-band top and 0.55 eV at the conduction-band bottom), under the conditions of growth that favour the defect most, with chemical potentials, counted from the elements at 0 K, of −1.67 eV for Mn and 0.00 eV for Ge, in equilibrium with elemental Ge, solid GeSe from Alexandria and solid Mn₂GeS₄. These energies put the crystal 30 meV per atom above its competing phases of other formulas, so it is taken as level with them, which narrows the chemical potentials' range or fixes them.", "At a charge of +5, +1, −1, −2 and −3 at least one starting structure didn't settle, or rearranged the whole cell, and is left out. It didn't settle on every site, so a lower one may have been missed. Where Mn has a partly filled d or f shell, its levels are less sure, since r²SCAN misplaces such a shell.", "These further numbers aren't settled. States at a charge of +5, −2 and −3 aren't counted, since the whole cell rearranged. If they are counted, then by r²SCAN+rVV10's own states, at +5, +3, +1, 0, −1, −2 and −3, (0/−2) lies 0.41 eV below the conduction-band bottom, the uncounted state at a charge of +5 misses being stable by 4.31 eV and the uncounted state at a charge of −3 misses being stable by 0.86 eV. A carrier in a wide orbital is counted from its band edge there, and moves with it from r²SCAN to HSE06. The energy of so spread a hole depends on the cell. At its one k-point, the perfect crystal's highest filled level lies 0.23 eV below the valence-band top."]}, "run_times": {"this_property": ["Our DFT code, r²SCAN single point, 2 runs (8 atoms): 7 s (60 k-points) and 12 s (200 k-points) on 4 vCPUs (AMD EPYC).", "Our DFT code, r²SCAN single point with band energies, 3 runs (8 atoms): from 6 s (60 k-points, bands at 24 k-points) to 16 s (60 k-points, bands at 110 k-points) on 4 vCPUs (AMD EPYC), summing to 33 s.", "Our DFT code, HSE06 single point with band energies (8 atoms, 96 k-points, bands at 4 k-points): 1.8 min on 16 vCPUs (AMD EPYC).", "Our DFT code, r²SCAN DFPT Γ-point phonons, permittivity and Born charges with their ground state (8 atoms, 120 k-points, 360-point k-mesh for the density and further k-points of its own for the field's response): 2.0 min on 16 vCPUs (AMD EPYC).", "pydefect, finite-size charge corrections, 51 runs: 2 to 3 s each on 4 vCPUs, summing to 1.9 min.", "Its runs, timed or not, include those on the perfect crystal, and any on an element, but not those behind its hull of competing phases."]}}